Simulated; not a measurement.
{"formula": "NaTlCuI3", "space_group": "P2_1/m", "property": "relaxed structure and formation energy", "method": {"name": "r²SCAN+rVV10", "program": "our DFT code"}, "notes": ["A learned potential took the relaxation's first steps, and DFT finished it. No distortion of lower symmetry was looked for, except any that an order of spins or orbitals brings, so the crystal may be unstable against one.", "The values with spin–orbit coupling rest on a further run, with no atom moved. All the others leave it out. In our tests on six compounds, our DFT code and VASP differed by 0.01 eV per atom on average in the coupling's effect on the formation energy.", "The hull is built from a list of measured and predicted phases of these elements, in the same method. Most of those were relaxed by a learned potential and then loosely by DFT, which in a few left the potential's cell as it was.", "In our tests the cohesive energies of 22 transition metals missed by 0.4 eV per atom on average, and a compound carries its elements' errors in proportion.", "Without spin–orbit coupling, which lowers free atoms of Tl, Pb, Bi and Po, the cohesive energy is too high.", "A label such as I1 counts that element's sites, in the structure's order.", "The formation energy is relative to bcc Na, hcp Tl, fcc Cu and solid I₂.", "Our list of phases has no other structure of this formula, so none was compared.", "r²SCAN binds monovalent Cu in halides too weakly against divalent Cu and the metal, by 0.3 to 0.5 eV for each Cu atom in our tests against measurement. So it makes the real CuCl, CuBr and CuI unstable, and halides with less Cu too stable.", "r²SCAN+rVV10 puts Cu's and Ag's filled d levels too high, so such a compound's gap is typically 1 to 2 eV too narrow, and can close.", "With spin–orbit coupling a gap in r²SCAN+rVV10 is usually too narrow, so it needn't be nearer the real one than the gap without."], "structure": {"cell": {"a": 9.803, "b": 4.341, "c": 9.792, "beta": 104.29}, "sites": [["Na", "2e", 0.1572, 0.25, 0.136], ["Tl", "2e", 0.6882, 0.25, 0.2202], ["Cu", "2e", 0.5625, 0.25, 0.571], ["I", "2e", 0.0524, 0.25, 0.8088], ["I", "2e", 0.2917, 0.25, 0.4745], ["I", "2e", 0.6054, 0.25, 0.8532]], "relaxed_in": "r²SCAN+rVV10", "before_relaxation": {"source": "a calculated one from the Alexandria database", "space_group": "P2_1/m", "cell": {"a": 10.081, "b": 4.422, "c": 10.111, "beta": 103.83}, "sites": [["Na", "2e", 0.1564, 0.25, 0.1418], ["Tl", "2e", 0.6867, 0.25, 0.2089], ["Cu", "2e", 0.563, 0.25, 0.5698], ["I", "2e", 0.059, 0.25, 0.8191], ["I", "2e", 0.2974, 0.25, 0.4791], ["I", "2e", 0.6066, 0.25, 0.8453]]}}, "values": {"formation_energy_eV_per_atom": -0.77, "energy_above_hull_meV_per_atom": 33, "cohesive_energy_eV_per_atom": 2.77, "band_gap_eV": 2.53, "gap_is_direct": true, "least_direct_gap_eV": 2.53, "density_g_per_cm3": 5.52, "volume_Å3_per_atom": 33.65, "magnetic_order": "none", "formation_energy_with_spin_orbit_eV_per_atom": -0.732, "band_gap_with_spin_orbit_eV": 2.33, "least_direct_gap_with_spin_orbit_eV": 2.33, "dimensions_of_bonding": 3, "is_polar": false, "nearest_neighbours_Å": {"Cu–I": 2.59, "Na–I": 3.11, "Tl–I": 3.41}, "neighbours": {"Na": "6 I at 3.11 to 3.25 Å [NaI₆ octahedron, angles 82 to 97°]", "Tl": "7 I at 3.41 to 3.66 Å", "Cu": "4 I (1 at 2.59, 1 at 2.69 and 2 at 2.70 Å) and 2 Cu at 2.70 Å [CuI₄ tetrahedron, angles 102 to 119°]", "I1": "3 Na (1 at 3.11 and 2 at 3.13 Å) and 2 Tl at 3.41 Å", "I2": "3 Cu (1 at 2.59 and 2 at 2.70 Å), 1 Na at 3.25 Å and 2 Tl at 3.66 Å", "I3": "1 Cu at 2.69 Å, 2 Na at 3.16 Å and 3 Tl (1 at 3.48 and 2 at 3.53 Å)"}, "shortest_distances_of_other_pairs_Å": {"Tl–Cu": 3.92}, "lowest_mixture_of_other_formulas": [{"formula": "Tl2CuI3", "space_group": "Pnnm", "share_of_atoms": 0.5, "formation_energy_eV_per_atom": -0.561, "structure_is_from": "the Materials Project"}, {"formula": "NaI", "space_group": "Fm-3m", "share_of_atoms": 0.333, "formation_energy_eV_per_atom": -1.472, "structure_is_from": "the Materials Project"}, {"formula": "Cu4I5", "space_group": "I-4", "share_of_atoms": 0.15, "formation_energy_eV_per_atom": -0.215, "structure_is_from": "OQMD"}, {"formula": "Cu", "share_of_atoms": 0.017}], "energy_above_that_mixture_meV_per_atom": 33}, "notes_on_the_results": {"notes": ["Through its 6 I, Na shares edges with 4 Na, 4 Tl and 2 Cu, and corners with 6 Tl and 1 Cu. Through its 7 I, Tl shares faces with 2 Tl, edges with 4 Na, 2 Tl and 3 Cu, and corners with 6 Na and 3 Cu. Through its 4 I, Cu shares edges with 2 Na, 3 Tl and 2 Cu, and corners with 1 Na, 3 Tl and 2 Cu (Cu–I–Cu 107°).", "No moments survive from a start with parallel spins.", "The band gap is direct, at the zone-boundary point k = (0.5, 0, −0.5). Here k is in the reciprocal axes of the conventional cell."], "on_the_method": {"known_error": "On compounds with a large volume per atom in our tests, it missed measured formation enthalpies by 0.06 eV per atom and volumes by 1.7% on average. Its competing phases and elements may have used any of our builds. Put on one zero, their energies agreed within 0.13 meV per atom in nine of ten, but about one magnetic run in fifty ended in another state."}}, "run_times": {"relaxation_and_ground_state": ["The learned potential PET-MAD, first guess at the structure, which DFT may not use (12 atoms): 15 s on 4 vCPUs (AMD EPYC).", "Our DFT code, r²SCAN+rVV10 single point, 2 runs (12 atoms): 11 s (16 k-points) and 21 s (24 k-points, spin-polarised) on 4 vCPUs (Intel Xeon).", "Our DFT code, r²SCAN+rVV10 relaxation, 2 runs (12 atoms): 13 s (90 k-points, 2 steps) and 24 s (24 k-points, 7 steps) on 16 vCPUs (Intel Xeon).", "Our DFT code, r²SCAN+rVV10 single point with band energies, 2 runs (12 atoms, 24 k-points): 12 s (bands at 31 k-points) and 14 s (bands at 69 k-points) on 16 vCPUs (Intel Xeon).", "Our DFT code, r²SCAN+rVV10+SOC single point with band energies, 2 runs (12 atoms, 16 k-points): 16 s (with a search for the band edges over many further k-points) and 19 s (bands at 14 k-points) on 16 vCPUs (Intel Xeon).", "Together these used 29 vCPU-minutes."]}}